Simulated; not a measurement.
{"formula": "Li4TeO5", "space_group": "P-1", "property": "band gap under pressure", "method": {"name": "r²SCAN, from cells of slightly less and more volume with the shape and atoms relaxed, at 0 K", "program": "dft", "known_error": "In our tests of r²SCAN on nine mostly stiff crystals without moments, the gap's dE/d ln V was on average 1.0 eV from the measured one and its dE/dP 7 meV per GPa, though a soft crystal's error per GPa can be many times that."}, "notes": ["The slopes leave out spin–orbit coupling, which can change them.", "The remaining notes are on the crystal's structure and ground state.", "The gap in r²SCAN is typically 20 to 30% too narrow, by our tests."], "structure": {"cell": {"a": 5.1, "b": 5.162, "c": 7.749, "alpha": 107.7, "beta": 101.99, "gamma": 101.72}, "sites": [["Li", "1a", 0, 0, 0], ["Li", "1f", 0.5, 0, 0.5], ["Li", "2i", 0.0739, 0.196, 0.6813], ["Li", "2i", 0.2043, 0.3861, 0.3961], ["Li", "2i", 0.271, 0.6058, 0.1127], ["Te", "2i", 0.3911, 0.7893, 0.788], ["O", "2i", 0.0755, 0.6101, 0.847], ["O", "2i", 0.1636, 0.817, 0.5725], ["O", "2i", 0.2812, 0.0097, 0.2494], ["O", "2i", 0.3677, 0.1688, 0.9561], ["O", "2i", 0.449, 0.4384, 0.6694]], "relaxed_in": "r²SCAN", "starting_structure": "a measured one from the Crystallography Open Database"}, "values": {"gap_slope_with_pressure_meV_per_GPa": 44.3, "gap_slope_with_log_volume_eV": -3.59, "least_direct_gap_slope_with_log_volume_eV": -4.46, "hydrostatic_bulk_modulus_GPa": 81.1}, "ground_state": {"method": "r²SCAN", "program": "dft", "energy_above_hull_meV_per_atom": 0, "band_gap_eV": 3.75, "band_gap_with_spin_orbit_eV": 3.76, "magnetic_order": "none"}, "notes_on_the_results": {"notes": ["With 2% less and more volume (steps of 0.02 in ln V), and the shape and atoms relaxed, the pressure changes by +1.72 and −1.52 GPa, which is a bulk modulus of 81.1 GPa. Each 1% of volume changes a by 0.32%, b by 0.47% and c by 0.21%, and the angles too.", "The r²SCAN gap changes by +74 meV when squeezed and by −70 meV when stretched, so dE/d ln V is −3.59 eV and dE/dP is 44.3 meV per GPa.", "The least direct gap changes by +91 meV when squeezed and by −87 meV when stretched, so its dE/d ln V is −4.46 eV and its dE/dP is 54.9 meV per GPa."]}, "run_times": {"this_property": ["r²SCAN relaxation in a fixed cell, 9 runs (20 atoms, 216 k-points): from 21 s (3 steps) to 44 s (4 steps) on 16 vCPUs (AMD EPYC), summing to 4.5 min.", "r²SCAN single point with band energies, 3 runs (20 atoms, 60 k-points, bands at 92 k-points): 7 to 9 s each on 16 vCPUs (AMD EPYC), summing to 23 s.", "Together these used 78 vCPU-minutes."]}}